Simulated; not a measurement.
{"formula": "Sc2FePt3Si4", "space_group": "P-4m2", "property": "altermagnetism and spin splitting", "method": {"name": "r²SCAN", "program": "dft", "known_error": "Its classing of a given order agreed with a second analysis for all 137 antiferromagnets in our tests, so it is as sure as the calculated order and structure."}, "notes": ["In the calculated order, spins are opposed in half of the Fe–Fe pairs at 3.89 Å and in all at 5.49 Å. The real crystal's pattern can be another.", "The values leave out spin–orbit coupling.", "The remaining notes are on the crystal's structure and ground state.", "r²SCAN puts the magnetic metals Cr, Fe and Co too low in energy beside many of their compounds, so one that has been made can seem unstable, most of all where that element is among its competing phases.", "r²SCAN can give a metal moments that are too large, or that the real one lacks, and can choose the wrong order."], "caution": "The crystal's structure or ground state is in some doubt; see the notes after the results.", "values": {"is_altermagnet": false, "largest_spin_moment_within_a_sphere_μB": 2.21}, "structure": {"cell": {"a": 3.885, "c": 10.462}, "sites": [["Sc", "2g", 0, 0.5, 0.2336], ["Fe", "1a", 0, 0, 0], ["Pt", "1b", 0.5, 0.5, 0], ["Pt", "2g", 0, 0.5, 0.6384], ["Si", "1c", 0.5, 0.5, 0.5], ["Si", "1d", 0, 0, 0.5], ["Si", "2g", 0, 0.5, 0.8641]], "relaxed_in": "r²SCAN", "starting_structure": "a calculated one from the Alexandria database"}, "ground_state": {"method": "r²SCAN", "program": "dft", "energy_above_hull_meV_per_atom": 70, "magnetic_order": "antiferromagnetic"}, "notes_on_the_results": {"notes": ["It isn't an altermagnet, since a translation takes one spin's atoms to the other's, which makes the two spins' bands the same at every k-point. None of the orders that were searched is one.", "The remaining notes are on the crystal's structure and ground state.", "In its magnetic order, a distortion strains the crystal by up to 1.1% and shifts atoms by up to 0.05 Å, which is averaged out in the structure that is given."]}}